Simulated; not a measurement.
{"formula": "NaClF2", "space_group": "R-3m", "property": "orbital make-up of the electronic states", "method": {"name": "r²SCAN, with Löwdin's projections of the states", "program": "our DFT code", "known_error": "In our tests on 61 crystals, our DFT code and VASP agreed within 0.05 eV on a centre and 1 point on a share nine times in ten, but another choice of orbitals often changes a share by 10 to 60% of itself, and typically moves a centre by 0.1 eV, or by 0.3 for an early metal's d and 0.7 for a metal's p."}, "notes": ["Our DFT code projects the states on free atoms' orbitals, made orthogonal by Löwdin's method, and our own script averages over energy, so counts and shares are approximate.", "A shell's centre is the mean energy of the middle 80% of its filled states, over all its element's atoms, and its marks are the means around their 10% and 90% points. Its count includes its share of the bonds, so a formally empty shell has one too.", "What a shell has below the lowest energy that is counted, as in the 2s bands of N, O and F, is left out, so its count can be short.", "Energies are from the valence-band top, and states are counted down to −12 eV. A shell may have gaps between its marks, so its centre is a mean and needn't be a level. Weight in a distant band can pull a mark far out, and the centre too.", "The shares of the highest filled and the lowest empty state are means over any states that are degenerate with them. Those within 0.3 eV can differ, since a flatter band nearby can outweigh that state.", "The rest of the states lies in shells that aren't named, such as most elements' outer s, or in no orbital, as between the atoms. Most metals' empty p shells aren't projected on, so their neighbours' counts and shares take in part of that weight.", "The remaining notes are on the crystal's structure and ground state.", "The gap of a halide in r²SCAN is typically 25 to 35% too narrow, by our tests."], "structure": {"cell": {"a": 3.684, "c": 17.119}, "sites": [["Na", "3a", 0, 0, 0], ["Cl", "3b", 0, 0, 0.5], ["F", "6c", 0, 0, 0.3899]], "relaxed_in": "r²SCAN", "starting_structure": "a calculated one from the Open Quantum Materials Database"}, "values": {"filled_shells": {"Cl 3p": {"electrons_per_atom": 4.6, "centre_eV": -1.8, "lower_mark_eV": -5.8, "upper_mark_eV": -0.2}, "F 2p": {"electrons_per_atom": 5.5, "centre_eV": -3.56, "lower_mark_eV": -5.6, "upper_mark_eV": -1.9}}, "shares_within_0.3_eV_of_the_valence_band_top_percent": {"Cl 3p": 81, "F 2p": 19}, "shares_within_0.3_eV_of_the_conduction_band_bottom_percent": {"Cl 3p": 53, "F 2p": 25, "the rest": 22}, "shares_of_the_highest_filled_state_percent": {"Cl 3p": 81, "F 2p": 18}, "shares_of_the_lowest_empty_state_percent": {"Cl 3p": 50, "F 2p": 22, "the rest": 27}}, "ground_state": {"method": "r²SCAN", "program": "our DFT code", "energy_above_hull_meV_per_atom": 9, "magnetic_order": "none"}, "run_times": {"this_property": ["Our DFT code, r²SCAN single point with density of states (4 atoms, 8×8×8 k-mesh, 18×18×18 k-mesh for the density of states): 10 s on 4 vCPUs (AMD EPYC)."]}}